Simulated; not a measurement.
{"formula": "Hf5Ge2Si2", "space_group": "Cmce", "property": "optical response and colour of a metal", "method": {"name": "r²SCAN", "program": "dft", "known_error": "In our tests on 21 metals, its reflectance near 633 nm missed the measured one by 4 percentage points in the median, but by 19 to 28 in copper, TiN and AuAl₂, and in an earlier test by 38 in VN."}, "notes": ["The spectrum is that of independent particles, without local fields or spin–orbit coupling. The free electrons' damping isn't calculated, but taken as 0.1 eV. The transitions between bands are smeared by 0.1 eV, and their lifetimes, which would smooth peaks and dips, are left out.", "A reflectance is a flat surface's at normal incidence, and the colour is that of its mirror reflection in daylight. They and ε are means over polarisations. The film is free-standing and has that mean ε, and the sunlight is AM1.5G. The sphere is far smaller than the wavelength, and a value for a range is a mean over photon energy.", "The lowest plasmon is taken as the first energy at which ε₁ rises through zero with an ε₂ under 2, or under 5 if that zero is sharp. The strongest peak of energy loss can lie far higher. Over 8 eV ε₁ often grazes zero, so the plasmon can be many eV wide, and another zero could have counted. Its energy hasn't been tested against measurement."], "structure": {"cell": {"a": 13.486, "b": 7.048, "c": 7.008}, "sites": [["Hf", "4a", 0, 0, 0], ["Hf", "16g", 0.1337, 0.1683, 0.3323], ["Ge", "8d", 0.2054, 0, 0], ["Si", "8f", 0, 0.1262, 0.6255]], "relaxed_in": "r²SCAN", "starting_structure": "a calculated one from the Alexandria database"}, "values": {"unscreened_plasma_energy_of_free_electrons_eV": 2.78, "least_unscreened_plasma_energy_over_polarisations_eV": 2.6, "polarisation_of_plasmon_and_onset": "along b", "lowest_plasmon_eV": 18.57, "interband_onset_eV": null, "reflectance_percent": {"450 nm": 45, "550 nm": 47, "633 nm": 48, "650 nm": 49}, "permittivity_at_633_nm": {"ε1": 3.1, "ε2": 17}, "interband_ε2": {"0.5 eV": 63, "0.75 eV": 28, "1 eV": 26, "1.25 eV": 25, "1.5 eV": 25, "2 eV": 16, "3 eV": 13, "5 eV": 10}, "colour_CIELAB": {"L*": 74, "a*": 1, "b*": 2, "C*": 2}, "sunlight_absorbed_by_an_opaque_piece_percent": 48, "daylight_through_a_10_nm_film_percent": 28, "width_of_hyperbolic_range_eV": 0.0, "absorption_of_a_small_sphere_in_water_um2_per_um3": {"400 to 700 nm": 14, "700 to 1350 nm": 5.5}, "mean_interband_ε2_from_800_to_2500_nm": 30}, "ground_state": {"method": "r²SCAN", "program": "dft", "energy_above_hull_meV_per_atom": 19, "magnetic_order": "none"}, "notes_on_the_results": {"notes": ["The free electrons' plasma energy is 2.78 eV (2.6 along a, 3.0 along b and 2.7 along c). The plasmon is given for light polarised along b, where the crystal conducts best. That polarisation's ε₁ first rises through zero at 0.84 eV, but with an ε₂ of 26 that is too damped to count as a plasmon. The lowest zero that is sharp, or has little loss, is the plasmon at 18.57 eV.", "For light polarised along b, the ε₂ of the transitions between bands is already over 1 at 0.3 eV, the lowest energy that is looked at, so no onset is given. A clear window, in which it stays under 1 just above the plasmon, is looked for only where the plasmon lies under 5 eV.", "At 633 nm, depending on the polarisation, it reflects 43% along a, 50% along b and 50% along c, a contrast of 6 points by the unrounded values.", "The absorption of a small sphere of it in water has no strong, clear peak between 0.5 and 5 eV, but rises to 46 μm² per μm³ by 5 eV. The sphere's plasmon needs ε₁ near −3.5 and a small ε₂.", "From 5.11 eV to 6.54 eV, ε₁ is negative for one polarisation and positive for another, and that is the widest of several such stretches. But to count as hyperbolic it has to be larger in size than ε₂ in both, and no such range is 0.05 eV wide. Within that stretch it comes nearest at 6.32 eV, where ε is −2.2 + 9.2i along a, 0.92 + 8.9i along b and −0.70 + 10i along c."]}, "run_times": {"this_property": ["r²SCAN single point with independent-particle optics (18 atoms, 200 k-points, 100-point k-mesh for the optics, 315 bands, k·p interpolation between the k-points): 63 s on 16 vCPUs (AMD EPYC)."]}}